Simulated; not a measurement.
{"formula": "Sr2Pd6SnP", "space_group": "R-3m", "property": "Mössbauer parameters", "of": {"nucleus": "119Sn"}, "method": {"name": "r²SCAN", "program": "dft", "known_error": "In our tests its isomer shifts missed 27 measured ones by 0.12 mm/s on average, and its splittings were typically a quarter off, and too large for tin(II)."}, "notes": ["The parameters are for atoms at rest. Velocities are for the γ ray of 23.87 keV. The splitting has the sign of eQVzz, for the excited level's tabulated quadrupole moment Q of −132 mb (Stone, IAEA, INDC(NDS)-0833, 2021).", "The isomer shift is against CaSnO₃ or SnO₂, from the density at the nucleus by a straight line that is fitted to the measured shifts of 27 sites. How well it ranks similar crystals hasn't been tested.", "Spin–orbit coupling is left out, which can move the gradients at and beside Sn. In our tests it moved some heavy elements' by next to nothing, and Bi's in Bi₂Se₃ by over half."], "structure": {"cell": {"a": 6.394, "c": 18.202}, "sites": [["Sr", "6c", 0, 0, 0.2743], ["Pd", "18h", 0.1456, 0.8544, 0.1137], ["Sn", "3a", 0, 0, 0], ["P", "3b", 0, 0, 0.5]], "relaxed_in": "r²SCAN", "starting_structure": "a calculated one from the Alexandria database"}, "values": {"sites": {"Sn": {"isomer_shift_mm_per_s": 1.55, "quadrupole_splitting_mm_per_s": 1.97, "Vzz_1e21_V_per_m2": -23.8, "asymmetry": 0, "Vzz_axis": "along c"}}}, "ground_state": {"method": "r²SCAN", "program": "dft", "energy_above_hull_meV_per_atom": 50, "magnetic_order": "none"}, "notes_on_the_results": {"notes": ["By Löwdin's projections, Sn's valence shell holds 1.28 s and 2.98 p electrons, of which the p orbital along the axis of Vzz holds 1.12 electrons, and the two across it 0.93 each on average. These counts move charge from anions to cations, so they compare only between sites with like neighbours, and to about 0.03 electron. In our tests an imbalance of under 0.2 electron followed the gradient poorly. In a few test crystals an s electron was worth about +3.6 mm/s of shift, and a p electron −0.4."]}, "run_times": {"this_property": ["r²SCAN single point with electric field gradients, 2 runs (10 atoms): 12 s (1,024 k-points) and 22 s (13×13×13 k-mesh) on 16 vCPUs (AMD EPYC).", "r²SCAN single point (10 atoms, 448 k-points): 29 s on 4 vCPUs (AMD EPYC).", "Together these used 11 vCPU-minutes."]}}